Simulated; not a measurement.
{"formula": "LaPdAgZn", "space_group": "R3m", "property": "optical response and colour of a metal", "method": {"name": "r²SCAN", "program": "dft", "known_error": "In our tests on 21 metals, its reflectance near 633 nm missed the measured one by 4 percentage points in the median, but by 19 to 28 in copper, TiN and AuAl₂, and in an earlier test by 38 in VN."}, "notes": ["The spectrum is that of independent particles, without local fields or spin–orbit coupling. The free electrons' damping isn't calculated, but taken as 0.1 eV. The transitions between bands are smeared by 0.1 eV, and their lifetimes, which would smooth peaks and dips, are left out.", "A reflectance is a flat surface's at normal incidence, and the colour is that of its mirror reflection in daylight. They and ε are means over polarisations. The film is free-standing and has that mean ε, and the sunlight is AM1.5G. The sphere is far smaller than the wavelength, and a value for a range is a mean over photon energy.", "r²SCAN puts the filled d bands of Ag too high, so any transitions from them begin too low, in a true metal by some tenths of an eV. r²SCAN misplaces the f levels of La, so the transitions from or to them are unreliable.", "The lowest plasmon is taken as the first energy at which ε₁ rises through zero with an ε₂ under 2, or under 5 if that zero is sharp. The strongest peak of energy loss can lie far higher. Over 8 eV ε₁ often grazes zero, so the plasmon can be many eV wide, and another zero could have counted. Its energy hasn't been tested against measurement."], "structure": {"cell": {"a": 4.499, "c": 14.798}, "sites": [["La", "3a", 0, 0, 0], ["Pd", "3a", 0, 0, 0.2106], ["Ag", "3a", 0, 0, 0.7919], ["Zn", "3a", 0, 0, 0.5169]], "relaxed_in": "r²SCAN", "starting_structure": "a calculated one from the Alexandria database"}, "values": {"unscreened_plasma_energy_of_free_electrons_eV": 4.76, "least_unscreened_plasma_energy_over_polarisations_eV": 3.22, "polarisation_of_plasmon_and_onset": "across c", "lowest_plasmon_eV": 9.25, "interband_onset_eV": null, "reflectance_percent": {"450 nm": 44, "550 nm": 51, "633 nm": 62, "650 nm": 62}, "permittivity_at_633_nm": {"ε1": -6.6, "ε2": 11}, "interband_ε2": {"0.5 eV": 57, "0.75 eV": 40, "1 eV": 35, "1.25 eV": 22, "1.5 eV": 16, "2 eV": 10, "3 eV": 9.6, "5 eV": 5.5}, "plasmonic_quality_−ε1/ε2_at_633_nm": 0.61, "colour_CIELAB": {"L*": 78, "a*": 6, "b*": 10, "C*": 11}, "sunlight_absorbed_by_an_opaque_piece_percent": 37, "daylight_through_a_10_nm_film_percent": 41, "width_of_hyperbolic_range_eV": 0.0, "absorption_of_a_small_sphere_in_water_um2_per_um3": {"400 to 700 nm": 26, "700 to 1350 nm": 5.2}, "mean_interband_ε2_from_800_to_2500_nm": 32}, "ground_state": {"method": "r²SCAN", "program": "dft", "energy_above_hull_meV_per_atom": 63, "magnetic_order": "none"}, "notes_on_the_results": {"notes": ["The free electrons' plasma energy is 4.76 eV (5.4 across c and 3.2 along c). The plasmon is given for light polarised across c, where the crystal conducts best. With the transitions between bands, the lowest plasmon lies at 9.25 eV, where that polarisation's ε₁ rises through zero and ε₂, with the free electrons' part, is 1.6.", "For light polarised across c, the ε₂ of the transitions between bands is already over 1 at 0.3 eV, the lowest energy that is looked at, so no onset is given. A clear window, in which it stays under 1 just above the plasmon, is looked for only where the plasmon lies under 5 eV.", "At 633 nm, by axis, ε is −9.7 + 9.0i across c and −0.59 + 14i along c. Depending on the polarisation, it reflects 68% across c and 49% along c, a contrast of 19 points.", "The absorption of a small sphere of it in water has no strong, clear peak between 0.5 and 5 eV, but rises to 81 μm² per μm³ by 5 eV. The sphere's plasmon needs ε₁ near −3.5 and a small ε₂.", "From 2.17 eV to 2.94 eV, ε₁ is negative for one polarisation and positive for another, and that is the widest of several such stretches. But to count as hyperbolic it has to be larger in size than ε₂ in both, and no such range is 0.05 eV wide. Within that stretch it comes nearest at 2.64 eV, where ε is −1.9 + 8.6i across c and 0.93 + 12i along c."]}, "run_times": {"this_property": ["r²SCAN single point with independent-particle optics (4 atoms, 700 k-points, 175-point k-mesh for the optics, 74 bands, k·p interpolation between the k-points): 99 s on 4 vCPUs (Intel Xeon)."]}}